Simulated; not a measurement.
{"material": "amorphous Si₇₂H₂₃N₅ at 2.195 g/cm³", "nominal_atomic_percent": {"H": 23.0, "N": 5.0, "Si": 72.0}, "how_its_cells_were_made": "Learned potentials (NEPs) cooled 6 melts of about 121 atoms (starting temperature 2000 to 2300 K) at 4.3 to 73 K/ps, at the stated density. Of several coolings of each, the amorphous one of lowest energy was annealed by the learned potential PET-MAD. The amorphous ones were 6 from NEP89. VASP, in r²SCAN+rVV10 without spin, then relaxed each glass's atoms at 0 K. Springs hindered gas molecules from forming while it was hot. The density is an input. So fast a quench leaves far more dangling bonds than a real film has, and the composition may really crystallise or unmix.", "cell": "Number 4 of 6. One cell's values scatter about the glass's.", "atoms_in_the_cell": {"H": 28, "N": 6, "Si": 87}, "structure": {"method": "A learned potential's quench, last relaxed in r²SCAN+rVV10 by our DFT code.", "cubic_cell_side_angstrom": 12.458, "positions_angstrom": {"H": [[2.25, 3.77, 0.42], [5.72, 3.01, 8.1], [7.31, 7.56, 0.48], [10.51, 3.85, 0.72], [9.02, 1.65, 12.21], [4.88, 6.39, 10.49], [8.67, 5.2, 3.75], [4.16, 2.56, 9.84], [6.5, 4.63, 10.34], [5.48, 7.85, 2.84], [9.87, 8.17, 0.99], [1.09, 4.42, 9.78], [7.07, 0.91, 12.26], [9.11, 5.55, 7.38], [2.46, 2.46, 11.33], [6.69, 9.22, 11.44], [5.06, 2.64, 2.3], [9.19, 2.33, 1.98], [11.47, 6.43, 0.96], [10.53, 4.75, 2.76], [3.65, 4.02, 8.84], [5.03, 1.79, 11.93], [5.76, 5.65, 8.32], [5.0, 7.81, 8.94], [8.2, 3.63, 9.25], [4.7, 0.83, 2.11], [4.58, 4.78, 12.33], [7.1, 1.85, 3.44]], "N": [[11.76, 2.45, 2.55], [8.23, 2.8, 8.67], [3.01, 4.09, 3.07], [0.98, 5.83, 11.86], [0.61, 4.95, 2.05], [6.18, 0.95, 9.61]], "Si": [[4.35, 7.7, 5.82], [6.0, 10.54, 11.47], [6.35, 10.67, 4.2], [3.76, 10.19, 11.68], [2.72, 6.38, 6.91], [5.07, 10.75, 7.94], [2.52, 8.85, 2.77], [2.8, 4.12, 7.62], [12.36, 7.33, 9.0], [10.65, 11.65, 0.91], [12.06, 11.61, 9.01], [7.16, 12.01, 0.41], [6.76, 1.98, 8.34], [10.61, 7.25, 0.09], [7.24, 0.76, 6.42], [9.79, 2.08, 8.44], [5.8, 9.25, 2.44], [7.91, 6.39, 3.27], [3.92, 10.2, 1.53], [0.1, 1.57, 6.13], [9.04, 5.86, 11.58], [11.39, 10.77, 4.63], [9.02, 6.99, 7.84], [4.76, 1.39, 10.52], [0.41, 10.22, 10.79], [2.88, 11.73, 8.16], [2.01, 8.06, 8.44], [0.32, 10.85, 0.61], [10.26, 1.16, 6.38], [3.59, 12.32, 2.28], [3.2, 12.12, 10.54], [2.27, 8.74, 10.69], [11.42, 8.6, 3.56], [0.82, 2.84, 7.97], [8.0, 9.61, 1.83], [8.7, 11.22, 8.93], [1.63, 7.31, 0.0], [11.19, 3.89, 8.23], [10.16, 1.93, 3.04], [10.75, 4.7, 5.96], [1.27, 6.03, 5.12], [1.62, 0.3, 1.07], [2.04, 5.51, 2.9], [11.05, 7.98, 7.25], [5.42, 8.53, 7.71], [3.64, 0.61, 6.3], [11.6, 6.92, 5.25], [0.66, 12.35, 4.55], [10.39, 1.08, 12.04], [10.22, 0.29, 9.85], [6.24, 6.42, 5.02], [0.48, 8.74, 1.67], [11.45, 3.16, 12.23], [11.27, 8.55, 10.69], [8.89, 10.5, 12.35], [8.15, 9.66, 5.31], [5.64, 4.08, 4.98], [8.99, 11.62, 6.57], [8.08, 7.21, 9.96], [7.68, 11.8, 2.68], [2.25, 2.89, 4.05], [7.39, 6.13, 0.93], [6.5, 11.69, 9.51], [9.09, 9.34, 10.29], [1.17, 0.86, 9.13], [0.21, 5.5, 10.33], [9.09, 8.45, 3.48], [3.75, 2.9, 5.87], [1.66, 1.2, 11.38], [1.69, 9.91, 7.04], [5.11, 5.51, 1.07], [10.62, 4.46, 10.49], [9.49, 2.92, 5.04], [2.93, 9.47, 5.02], [0.3, 3.86, 5.12], [5.54, 11.83, 5.98], [9.96, 12.07, 3.14], [4.73, 4.0, 2.81], [0.72, 1.47, 2.84], [7.26, 2.44, 4.81], [0.92, 4.42, 0.43], [3.29, 6.95, 1.6], [7.33, 7.86, 6.58], [11.79, 10.25, 6.99], [2.92, 11.81, 4.49], [11.87, 4.15, 2.98], [6.09, 5.95, 9.74]]}}, "density": {"method": "It's an input.", "g_per_cm3": 2.2}, "pressure": {"method": "The static pressure at that density, in r²SCAN+rVV10 by our DFT code.", "known_error": "It was within 1.5 GPa of VASP's in 19 films. It depends on the quench, and isn't a prediction of a deposited film's stress.", "gpa": 2.7}, "thermal_conductivity": {"method": "Calculated by the harmonic theory of Allen and Feldman, in r²SCAN+rVV10 without spin, by our plane-wave PAW DFT code. That relaxed the cell's atoms again at its volume, to 0.003 eV/Å, and found its force constants by perturbation theory, at 500 eV and the k-point (¼, ¼, ¼). They were interpolated to 4×4×4 wavevectors. The long-ranged forces of the Born charges are left out in this cell, where the filled and empty levels at that k-point, which may be a defect's, lie within 0.5 eV, and the levels there are smeared by 0.05 eV. A mode's diffusivity sums its couplings to the others by the heat flux, and we gave that sum's delta function a Gaussian's standard deviation of 1.1 meV, which is four spacings of the lower half of the modes. The modes have Bose–Einstein statistics, and the structure is frozen at every temperature. Anharmonicity, the long free paths of sound waves, any electrons' heat and a film's interfaces are left out.", "known_error": "It failed its check, and can read far too low. For 17 films of silicon nitride, silicon and carbon at room temperature, it gave a median 0.7 of the measured value, and 0.4 to 1.0 for eight in ten. It told them apart no better than one constant does. Hydrogenated silicon came out at a third of the measured value, and a bulk diamond-like carbon at under a tenth. Three carbon films read 0.8 to 1.5 at room temperature, and 0.4 to 0.9 at 100 K.", "cautions": ["Some of these results are doubtful; see the notes after them."], "at_300_k_w_per_m_k": 0.565, "along_x_y_and_z_at_300_k_w_per_m_k": [0.533, 0.528, 0.634], "by_temperature_w_per_m_k": {"100 K": 0.343, "150 K": 0.445, "200 K": 0.505, "250 K": 0.542, "300 K": 0.565, "400 K": 0.592, "500 K": 0.605, "600 K": 0.613}, "notes_on_the_results": {"cautions": ["In this cell, halving or doubling the Gaussian changes the value at 100 K by 12%."]}}, "run_times": ["r²SCAN+rVV10 relaxation, perturbation theory and Allen–Feldman sums in our DFT code (121 atoms): 1,669 s on 16 vCPUs (AMD EPYC)."]}